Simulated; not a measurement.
{"material": "A free film of α-PbO₂-type (Pbcn) TiO2 with (001) faces, 10 layers of cations thick, at its crystal's own lattice, bare", "series": ["A free film of α-PbO₂-type (Pbcn) TiO2 with (001) faces, at its crystal's own lattice, bare. What changes is the thickness.", "A free film of a compound in the phase α-PbO₂-type (Pbcn) with (001) faces, 10 layers of cations thick, at its crystal's own lattice, bare. What changes is the compound."], "method": "Plane-wave PAW DFT in VASP 6.6.1, with static nuclei and a 600 eV cutoff, on a neutral periodic film of Ti20O40 with 14 Å of vacuum and a dipole correction. It was cut from the crystal's r²SCAN+rVV10 structure (indexed on a cell of 4.535, 5.497 and 4.885 Å at 90.0°, 90.0° and 90.0°), with a face of 4.535 × 5.497 Å at 90.0°. Energies are on a 2×2 k-mesh that is shifted off Γ. Levels are on a 4×2 one with Γ, which can miss a band's edge, and so are HSE06's energies, as differences from r²SCAN+rVV10's. One-shot HSE06 is HSE06's energy and levels on r²SCAN+rVV10's orbitals, without self-consistency. There is no vibrational energy, substrate or electrode. The learned potential PET-MAD, with an electrostatic term of ours, relaxed 173 arrangements of a face on 1 cut between the layers of cations, with the inside held, and then 10 whole films. It also relaxed 13 starts made from the forms that like films take at another thickness or strain, in a smaller cell or in a like compound. With steps from PET-MAD, r²SCAN+rVV10 relaxed 1 structure. No larger cell was searched, and no other phase unless this film or a like one fell into it. Every atom was free, with no symmetry. The other functionals' values are single points on that structure and on its crystal's. By our own marks, a film keeps its phase if at most a twentieth of its middle layers' bonds break, as few are new, and as vectors they lie within 0.35 Å of the crystal's on average. A bond that moves by over 1.2 Å counts as broken.", "known_errors": ["r²SCAN+rVV10's bare surface energies, as means over Wulff shapes, against 17 measured on oxides, nearly all by calorimetry on powders: 28% off on average (our mark is 25%), and 7 are too large in size; the changes between them are 79% off (mark 50%), and 37 of 49 go the right way. This missed our marks. The measurements disagree too: monoclinic ZrO2 has 3.45 J/m² by its heat of solution (Radha et al., 2009), and 1.93 by that of adsorbing water (Drazin and Castro, 2015).", "r²SCAN+rVV10's shifts of the outer atoms, against 18 from diffraction on TiO2, Al2O3, MgO and ZnO: 64% off on average (our mark is 40%), and 12 are too large in size; 16 of 18 have the right sign. This missed our marks.", "The crystals' ionisation energies in HSE06, one-shot or self-consistent, against 9 from photoemission on oxides and GaN: 7% off on average (our mark is 10%), and 3 are too large in size; the changes between them are 71% off (mark 50%), and 24 of 27 go the right way. This missed our marks.", "A search with twice the effort, from another seed, found a lower form, by over 0.02 J/m², in 0 of 40 bare films that keep their phase. The largest gain was 0.00 J/m², or 0% of their mean surface energy.", "The records give the forms so found, but a film with no such start may have missed as much.", "In PBEsol, Quantum ESPRESSO's energies for each area differ from VASP's by 1.1% on average, in 82 of our bare films.", "On average over the 83 of our bare TiO2 films that had both, one-shot HSE06 differs from self-consistent HSE06 by 1.2% in the energy for each area, -0.04 eV (-0.4%) in the ionisation energy and +0.40 eV (+10.1%) in the gap.", "All these functionals put the anatase, brookite and α-PbO₂-type crystals under rutile, but calorimetry has the first two 27 and 7 meV per cation over it (Ranade et al., 2002), so comparisons of TiO2's phases are biased against rutile."], "thickness_at_the_crystal's_density_nm": 2.44, "r²SCAN+rVV10_phase": "Of the 60 bonds that its middle has as cut, it has broken 0, and it has made 0 new. As vectors they lie 0.03 Å from the crystal's. The coordination there is 5.6. So it keeps its phase.", "energies": {"about": "The film's energy over that of its crystal, for the area of its two faces, so it's their mean.", "surface_energy_J_per_m2": {"r²SCAN+rVV10": 1.553, "r²SCAN": 1.315, "PBEsol": 1.203, "LDA": 1.446, "one-shot HSE06": 1.168, "spread_as_percent_of_the_main_value": 25}, "the_compound's_usual_phase": "rutile (P4₂/mnm)", "the_film's_energy_over_that_phase's_crystal_meV_per_cation": {"r²SCAN+rVV10": 215.0, "r²SCAN": 185.1, "PBEsol": 164.2, "LDA": 196.7, "one-shot HSE06": 173.0}, "its_own_crystal's_part_of_that_meV_per_cation": {"r²SCAN+rVV10": -26.6, "r²SCAN": -19.5, "PBEsol": -23.0, "LDA": -28.2, "one-shot HSE06": -8.7}}, "r²SCAN+rVV10_stress": {"about": "The film's stress beyond its crystal's, as the mean of its two faces. It's positive where a face would shrink, and x is along the cell's first axis.", "surface_stress_N_per_m": {"xx": 0.42, "yy": 0.47, "xy": -0.02}}, "levels_eV": {"the_top's_vacuum_over_the_bottom's": {"r²SCAN+rVV10": 0.0, "r²SCAN": 0.0, "PBEsol": 0.0, "LDA": 0.0}, "about_the_edges": "Against the vacuum beside each face. The film's own edges are its last filled and first empty levels, wherever in the film they lie. The crystal's edges are those of the bulk, placed by the mean potential at the middle layers' cations, so they leave out surface states and confinement.", "the_film's_own_edges": {"r²SCAN+rVV10": {"top": {"ionisation_energy": 7.26, "electron_affinity": 4.35}, "bottom": {"ionisation_energy": 7.26, "electron_affinity": 4.34}, "gap": 2.92}, "one-shot HSE06": {"top": {"ionisation_energy": 7.96, "electron_affinity": 3.47}, "bottom": {"ionisation_energy": 7.96, "electron_affinity": 3.46}, "gap": 4.5}}, "the_crystal's_edges": {"r²SCAN+rVV10": {"top": {"ionisation_energy": 7.45, "electron_affinity": 4.4}, "bottom": {"ionisation_energy": 7.45, "electron_affinity": 4.4}, "gap": 3.05}, "one-shot HSE06": {"top": {"ionisation_energy": 8.12, "electron_affinity": 3.53}, "bottom": {"ionisation_energy": 8.12, "electron_affinity": 3.52}, "gap": 4.59}}}, "r²SCAN+rVV10_structure": {"about": "Coordinations are Hoppe's effective ones, with their weighted bond lengths. An anion's charge is Bader's, with its hydrogens'. A face's anions are those down to 1.2 Å under its outer layer of cations.", "space_group_within_0.05_A": "P2_1/c", "its_cut_leaves_two_like_faces": true, "the_crystal": {"coordination": 5.6, "bond_A": 1.941, "bader_charge_e": 2.35, "anions": ["8 O on 3 cations at 1.97 Å, -1.18 e"]}, "layers_of_cations_from_the_top": {"coordination": [4.3, 5.6, 5.5, 5.6, 5.6, 5.6, 5.6, 5.5, 5.6, 4.3], "bond_A": [1.877, 1.936, 1.938, 1.941, 1.94, 1.94, 1.941, 1.938, 1.936, 1.876], "bader_charge_e": [2.29, 2.35, 2.35, 2.35, 2.35, 2.35, 2.35, 2.35, 2.35, 2.29]}, "spacings_between_them_A": [2.365, 2.492, 2.42, 2.455, 2.432, 2.455, 2.42, 2.492, 2.365], "their_changes_from_the_crystal's_percent": [-3.2, 2.0, -0.9, 0.5, -0.4, 0.5, -0.9, 2.0, -3.2], "each_face's_anions_and_any_foreign_ones_inside": {"top": ["2 O on 2 cations at 1.84 Å, -1.09 e", "2 O on 3 cations at 2.02 Å, -1.22 e"], "bottom": ["2 O on 2 cations at 1.84 Å, -1.09 e", "2 O on 3 cations at 2.02 Å, -1.22 e"]}, "cell_A": [[4.535, 0.0, 0.0], [0.0, 5.497, 0.0], [0.0, 0.0, 37.6]], "fractional_positions": {"O": "0.2339 0.5796 0.8132; 0.2672 0.0795 0.8131; 0.7836 0.1172 0.7723; 0.7175 0.6172 0.7723; 0.2697 0.3655 0.7483; 0.2306 0.8653 0.7482; 0.7284 0.3761 0.7056; 0.7720 0.8761 0.7056; 0.2276 0.1111 0.6845; 0.2733 0.6112 0.6844; 0.7698 0.1145 0.6404; 0.7310 0.6146 0.6404; 0.2694 0.3793 0.6194; 0.2308 0.8793 0.6193; 0.7285 0.3808 0.5755; 0.7716 0.8809 0.5754; 0.2288 0.1159 0.5545; 0.2719 0.6160 0.5545; 0.7704 0.1169 0.5105; 0.7303 0.6169 0.5105; 0.2701 0.3822 0.4895; 0.2299 0.8822 0.4895; 0.7284 0.3831 0.4455; 0.7715 0.8831 0.4455; 0.2287 0.1182 0.4246; 0.2718 0.6183 0.4245; 0.7695 0.1198 0.3806; 0.7310 0.6197 0.3806; 0.2693 0.3845 0.3596; 0.2305 0.8845 0.3596; 0.7270 0.3879 0.3156; 0.7728 0.8879 0.3155; 0.2284 0.1229 0.2944; 0.2720 0.6230 0.2944; 0.7698 0.1337 0.2518; 0.7307 0.6336 0.2517; 0.2828 0.3819 0.2277; 0.2169 0.8819 0.2277; 0.7334 0.9195 0.1869; 0.7664 0.4194 0.1868", "Ti": "0.4474 0.3315 0.7912; 0.0533 0.8310 0.7912; 0.9739 0.1568 0.7283; 0.5268 0.6568 0.7283; 0.4880 0.3176 0.6620; 0.0124 0.8176 0.6620; 0.9938 0.1717 0.5976; 0.5068 0.6716 0.5976; 0.4960 0.3230 0.5323; 0.0042 0.8230 0.5323; 0.9961 0.1761 0.4677; 0.5043 0.6761 0.4677; 0.4935 0.3274 0.4024; 0.0065 0.8274 0.4024; 0.9880 0.1814 0.3380; 0.5124 0.6815 0.3380; 0.4736 0.3423 0.2717; 0.0266 0.8423 0.2717; 0.9471 0.1682 0.2088; 0.5530 0.6677 0.2088"}}, "run_times": ["a crystal's r²SCAN+rVV10 relaxation in VASP, with steps from PET-MAD (12 atoms): 394 s on 16 vCPUs (AMD EPYC).", "a search of the faces with the learned potential PET-MAD, 2 runs (60 atoms): 107 to 155 s each on 16 vCPUs (AMD EPYC, Intel Xeon).", "a film's r²SCAN+rVV10 relaxation in VASP, with steps from PET-MAD (60 atoms): 1,875 s on 16 vCPUs (Intel Xeon).", "relaxations with the learned potential PET-MAD, 2 runs (60 atoms): 26 to 66 s each on 8 vCPUs (AMD EPYC, Intel Xeon).", "a film's single points in VASP, in r²SCAN+rVV10, r²SCAN, PBEsol and the LDA, with Bader's charges by critic2 (60 atoms): 3,688 s on 16 vCPUs (Intel Xeon).", "a film's one-shot HSE06 single point in VASP, after one in r²SCAN+rVV10 (60 atoms): 2,518 s on 16 vCPUs (AMD EPYC).", "a crystal's single points in VASP, in r²SCAN+rVV10, r²SCAN, PBEsol and the LDA, with Bader's charges by critic2, 2 runs (6 to 12 atoms): 170 to 211 s each on 8 vCPUs (AMD EPYC).", "a crystal's one-shot HSE06 single point in VASP, after one in r²SCAN+rVV10, 2 runs (6 to 12 atoms): 256 to 351 s each on 8 vCPUs (AMD EPYC).", "a crystal's single points in VASP, in r²SCAN+rVV10, r²SCAN, PBEsol and the LDA, with Bader's charges by critic2 (12 atoms): 270 s on 16 vCPUs (AMD EPYC).", "a crystal's one-shot HSE06 single point in VASP, after one in r²SCAN+rVV10 (12 atoms): 201 s on 16 vCPUs (Intel Xeon).", "a crystal's r²SCAN+rVV10 relaxation in VASP, with steps from PET-MAD (6 atoms): 218 s on 8 vCPUs (AMD EPYC)."]}